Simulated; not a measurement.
{"formula": "MnBe2", "space_group": "P6_3/mmc", "property": "orbital make-up of the electronic states", "method": {"name": "r²SCAN, with Löwdin's projections of the states", "program": "our DFT code", "known_error": "In our tests on 61 crystals, our DFT code and VASP agreed within 0.05 eV on a centre and 1 point on a share nine times in ten, but another choice of orbitals often changes a share by 10 to 60% of itself, and typically moves a centre by 0.1 eV, or by 0.3 for an early metal's d and 0.7 for a metal's p."}, "notes": ["Our DFT code projects the states on free atoms' orbitals, made orthogonal by Löwdin's method, and our own script averages over energy, so counts and shares are approximate.", "A shell's centre is the mean energy of the middle 80% of its filled states, over all its element's atoms, and its marks are the means around their 10% and 90% points. Its count includes its share of the bonds, so a formally empty shell has one too.", "Energies are from the Fermi level, and states are counted down to −12 eV. A shell may have gaps between its marks, so its centre is a mean and needn't be a level. Weight in a distant band can pull a mark far out, and the centre too.", "Densities of states are of both spins, and are converged to about 5%, except beside narrow peaks and in dips. Those at the Fermi level are averaged over about 0.1 eV, so beside a steep edge they take in its tail.", "The rest of the states lies in shells that aren't named, such as most elements' outer s, or in no orbital, as between the atoms. Most metals' empty p shells aren't projected on, so their neighbours' counts and shares take in part of that weight.", "The remaining notes are on the crystal's structure and ground state.", "r²SCAN can give a metal moments that are too large, or that the real one lacks, and can choose the wrong order.", "r²SCAN's large moments on Mn made several metals' volumes over 5% too large in our tests."], "caution": "The crystal's structure or ground state is in some doubt; see the notes after the results.", "structure": {"cell": {"a": 4.31, "c": 6.971}, "sites": [["Mn", "4f", "1/3", "2/3", 0.063], ["Be", "2a", 0, 0, 0], ["Be", "6h", 0.8316, 0.6632, 0.25]], "relaxed_in": "r²SCAN", "starting_structure": "a calculated one from the Materials Project"}, "values": {"filled_shells": {"Mn 3d": {"electrons_per_atom": 5.6, "centre_eV": -2.83, "lower_mark_eV": -4.5, "upper_mark_eV": -0.9}}, "states_at_the_fermi_level_per_eV_per_atom": 0.19, "mean_states_per_eV_per_atom_in_ranges_from_the_fermi_level": {"−1.5 to 0 eV": 0.41, "−0.3 to 0 eV": 0.2, "0 to 0.3 eV": 0.38, "0 to 1.5 eV": 0.48}, "shares_at_the_fermi_level_percent": {"Mn 3d": 70, "the rest": 30}, "states_at_the_fermi_level_per_eV_per_atom_of_its_element": {"Mn 3d": 0.4}}, "ground_state": {"method": "r²SCAN", "program": "our DFT code", "energy_above_hull_meV_per_atom": 0, "magnetic_order": "antiferromagnetic"}, "notes_on_the_results": {"notes": ["Within 1.5 eV of the Fermi level the density of states, per eV and atom and averaged over about 0.1 eV, is highest (0.71) at +1.35 eV. Within 1.5 eV of the Fermi level it is lowest (0.16) at −0.10 eV.", "The remaining notes are on the crystal's structure and ground state.", "In its magnetic order, a distortion strains the crystal by up to 1.0% and shifts atoms by up to 0.01 Å, which is averaged out in the structure that is given."]}, "run_times": {"this_property": ["Our DFT code, r²SCAN single point with density of states (24 atoms, 200 k-points, 1,440-point k-mesh for the density of states, spin-polarised): 57 s on 16 vCPUs (AMD EPYC)."]}}